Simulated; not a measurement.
{"material": "amorphous SiO₂/largely crystalline HfO₂ with an oxide layer of 75% B and 25% In", "family": "dipole layers between amorphous silica and largely crystalline hafnia", "design": {"dopant": "B", "codopant": "In", "share": 25}, "added_cations_1e14_per_cm2": {"B": 5.44, "In": 1.81}, "method": "Learned potentials made this structure. NEP89 quenched the two films, and PET-MAD relaxed them, and then, with every mass set to 25 u, melted the middle of the stack at 5000 K, held it at 3200 K for 4.5 ps, cooled it to 1400 K in 9 ps and then to 100 K, and relaxed it. r²SCAN at 500 eV (PAW, Γ point, dipole correction) then relaxed it for up to 12 steps, towards 0.12 eV/Å. Atoms tagged 0 stayed where the potentials put them, and those tagged 2 moved as one body. The undoped stacks' and crystalline oxides' values were calculated beforehand in the DFT code, with the same PAW files. A threshold shift is the vacuum step of a blank, which is the same stack with a layer of HfO₂, less this stack's.", "check_against_measurements": "This method missed its check: for six elements, differences between mean shifts were 0.32 V off, where 0.25 was allowed and predicting no change gives 0.44. That supports a large change's direction, and not its size. The other quantities are unchecked. No measured shift was compared for B. No measured shift was compared for In.", "limits": "There is no silicon channel, gate metal or fixed charge, and the layer was put at the interface by hand. The potentials have no explicit long-range electrostatics. PET-MAD's energies favour large dipoles more than r²SCAN's do, so it probably exaggerates differences between layers. The slab's free faces can set its gap. The melt's height is fixed by an assumed volume for each oxide, which the added thickness mostly repeats.", "note": "This is one small glass. Its step scatters from glass to glass by 0.6 to 1.2 V, depending on the layer, so only the mean of many is a prediction. A state's shares are as the DFT code divides it among the atoms, and another division would give other shares.", "zero_of_the_shifts": "The blank only adds HfO₂ to HfO₂, which should shift nothing, yet its vacuum step lies 0.26 ± 0.05 V from that of the stack with no layer, for an unknown cause. So the zero of these shifts is unsure by about that much, and those from the blank were mostly more negative than the measured ones. This layer's mean shift is negative from the blank and positive from the stack with no layer, so the calculation doesn't show which way it moves a threshold.", "threshold_shift_of_all_cells_V": {"mean": -0.153, "standard_error": 0.076, "cells": 126, "mean_from_the_stack_with_no_layer": 0.111}, "r2SCAN": {"vacuum_step_hafnia_less_silica_eV": -1.544, "slab_gap_eV": 4.205, "highest_filled_state_shares": {"Si": 0.0, "O": 0.95, "Hf": 0.05, "In": 0.0, "B": 0.0}, "lowest_empty_state_shares": {"Si": 0.0, "O": 0.43, "Hf": 0.51, "In": 0.06, "B": 0.01}, "threshold_shift_V": -0.548, "largest_force_left_eV_per_angstrom": 0.055, "dopants": {"B": {"effective_coordination_number": 2.99, "oxygen_bond_angstrom": 1.372, "share_of_its_oxygens_on_Si": 0.25, "share_of_its_oxygens_on_Hf": 0.44}, "In": {"effective_coordination_number": 4.32, "oxygen_bond_angstrom": 2.083, "share_of_its_oxygens_on_Si": 0.12, "share_of_its_oxygens_on_Hf": 0.62}}, "Si_O_Si_bridges": 45, "oxygens_on_one_Si": 6, "O_O_bonds": 0}, "structure_from_the_learned_potentials": {"cell_angstrom": [10.5, 10.5, 29.0], "elements": "Si O Si Si Si O O O O Si O O Si O O O O O Si O O Si O O Si Si O Si O Si O O O O Si O O Si O Si O O O Si Si O Si Si Si O Si O O O Si O O O O O O O O Si O O O O O Si O O O Hf Hf Hf Hf Hf Hf O Hf O Hf O O O O O Hf Hf O O O O Hf O O O Hf O O O O O Hf O O O O Hf Hf Hf Hf O O O O O O O O Hf O Hf O O O Hf O O O O Hf O O O O Hf O Hf O O Hf O O O In O B B B O B O O O B B O In O O O O", "tags": "11110110001110111110001100100110001001000111100100111100011001000011011112122121111121212221122221111212121121221211221111211221112211222222122211111111111111111111", "positions_angstrom": [[8.479, 9.277, 12.017], [8.116, 0.366, 12.049], [5.882, 8.836, 13.504], [2.454, 7.551, 9.629], [8.864, 7.868, 6.495], [9.83, 2.39, 11.947], [1.702, 6.727, 10.791], [5.533, 2.681, 6.832], [7.373, 4.471, 6.192], [2.384, 2.802, 9.048], [2.832, 2.942, 13.914], [9.299, 4.251, 10.361], [3.805, 4.115, 13.327], [10.433, 10.126, 8.723], [5.155, 10.443, 10.691], [8.686, 1.395, 9.815], [8.362, 8.581, 10.537], [3.098, 1.552, 9.816], [7.534, 7.658, 9.475], [9.747, 3.645, 5.544], [7.304, 3.575, 8.636], [9.928, 2.061, 5.924], [4.778, 4.772, 14.486], [9.985, 9.02, 12.528], [4.35, 5.27, 8.952], [6.373, 3.944, 7.343], [3.291, 8.806, 10.235], [0.784, 9.171, 7.711], [3.167, 4.187, 8.833], [1.592, 5.998, 12.246], [0.619, 4.72, 12.113], [6.188, 0.344, 5.814], [8.029, 0.079, 7.659], [1.421, 7.861, 8.397], [0.048, 3.601, 11.119], [2.064, 2.247, 7.585], [4.922, 0.519, 8.166], [5.762, 3.456, 10.997], [10.311, 8.581, 6.574], [8.949, 4.845, 6.325], [3.718, 6.763, 9.032], [1.075, 7.081, 13.325], [7.425, 8.592, 13.041], [8.424, 4.702, 9.137], [4.622, 1.041, 9.653], [1.906, 10.106, 7.028], [2.13, 1.106, 6.451], [8.423, 1.795, 11.357], [5.07, 1.144, 6.666], [5.334, 5.141, 7.684], [4.867, 8.85, 10.69], [4.975, 8.368, 12.234], [5.46, 2.367, 9.876], [7.69, 6.051, 9.67], [7.746, 10.481, 6.053], [3.649, 1.097, 5.868], [9.071, 6.394, 5.82], [5.27, 4.868, 10.294], [4.853, 3.375, 12.338], [9.815, 1.931, 7.553], [0.899, 1.515, 5.453], [7.853, 8.29, 16.419], [9.45, 4.824, 7.882], [9.256, 0.728, 8.491], [8.181, 7.773, 7.98], [7.981, 8.925, 5.613], [3.028, 5.351, 12.649], [7.24, 2.94, 11.548], [8.751, 1.072, 5.336], [0.303, 8.428, 13.802], [5.971, 8.1, 9.728], [1.113, 3.113, 10.006], [2.152, 8.983, 19.46], [7.081, 9.099, 23.235], [3.98, 5.074, 16.424], [8.831, 6.515, 22.136], [5.329, 1.263, 22.133], [3.57, 3.744, 19.782], [5.329, 6.512, 22.137], [8.636, 3.094, 15.787], [7.308, 4.737, 19.527], [6.715, 8.777, 18.644], [0.018, 2.277, 19.543], [3.46, 5.096, 18.394], [1.828, 10.394, 23.604], [4.263, 9.182, 18.305], [0.084, 5.106, 21.657], [1.9, 6.443, 20.005], [0.08, 9.102, 23.236], [1.829, 6.513, 22.14], [0.076, 10.356, 21.652], [5.223, 0.049, 16.188], [1.444, 3.755, 19.692], [3.578, 10.351, 21.649], [0.08, 3.849, 23.238], [7.081, 2.376, 21.846], [1.827, 2.7, 23.661], [5.136, 6.63, 20.046], [3.602, 7.229, 19.047], [3.719, 1.986, 18.623], [8.852, 6.363, 20.007], [8.831, 7.95, 23.663], [8.834, 10.218, 15.389], [5.329, 10.392, 23.606], [7.304, 0.036, 19.521], [0.081, 7.632, 21.845], [6.011, 1.91, 15.175], [9.064, 9.492, 19.017], [8.828, 10.392, 23.61], [5.644, 8.592, 16.833], [8.831, 1.264, 22.135], [3.58, 9.099, 23.234], [8.389, 7.608, 18.348], [1.83, 7.953, 23.664], [4.425, 6.977, 17.082], [5.695, 10.455, 13.793], [7.082, 10.349, 21.65], [3.579, 7.625, 21.848], [1.404, 9.773, 16.66], [10.446, 7.512, 18.194], [1.37, 9.548, 14.297], [5.275, 2.1, 17.268], [0.079, 2.384, 21.843], [3.497, 0.102, 19.539], [7.276, 5.955, 18.029], [7.081, 7.626, 21.846], [8.827, 5.142, 23.607], [0.544, 9.449, 18.415], [8.779, 1.339, 20.108], [10.439, 1.117, 17.934], [5.33, 2.7, 23.66], [3.576, 5.099, 21.654], [0.241, 5.508, 19.313], [5.593, 3.658, 19.595], [7.077, 5.1, 21.652], [3.579, 2.376, 21.846], [5.328, 5.141, 23.61], [3.578, 3.848, 23.237], [8.831, 2.7, 23.663], [1.827, 1.265, 22.132], [3.557, 2.82, 16.155], [5.33, 7.951, 23.66], [7.08, 3.848, 23.235], [1.83, 5.143, 23.616], [2.138, 5.271, 15.833], [5.397, 0.688, 20.047], [6.695, 3.895, 14.901], [1.713, 1.096, 20.036], [1.666, 10.288, 15.422], [5.661, 0.601, 14.973], [8.792, 8.872, 15.565], [7.084, 1.259, 17.865], [9.238, 4.134, 15.068], [0.395, 4.982, 17.422], [8.364, 4.835, 14.292], [9.735, 8.055, 14.982], [2.849, 2.25, 15.118], [0.854, 4.908, 16.151], [0.064, 4.431, 15.133], [8.833, 1.283, 16.651], [9.176, 3.873, 19.337], [2.242, 1.033, 15.24], [5.773, 3.96, 16.846], [5.54, 8.095, 14.871]]}, "structure_after_r2SCAN": {"cell_angstrom": [10.5, 10.5, 29.0], "elements": "Si O Si Si Si O O O O Si O O Si O O O O O Si O O Si O O Si Si O Si O Si O O O O Si O O Si O Si O O O Si Si O Si Si Si O Si O O O Si O O O O O O O O Si O O O O O Si O O O Hf Hf Hf Hf Hf Hf O Hf O Hf O O O O O Hf Hf O O O O Hf O O O Hf O O O O O Hf O O O O Hf Hf Hf Hf O O O O O O O O Hf O Hf O O O Hf O O O O Hf O O O O Hf O Hf O O Hf O O O In O B B B O B O O O B B O In O O O O", "tags": "11110110001110111110001100100110001001000111100100111100011001000011011112122121111121212221122221111212121121221211221111211221112211222222122211111111111111111111", "positions_angstrom": [[8.524, 9.235, 12.011], [8.161, 0.326, 12.068], [5.925, 8.728, 13.463], [2.452, 7.541, 9.625], [8.864, 7.868, 6.495], [9.832, 2.37, 11.941], [1.726, 6.668, 10.764], [5.533, 2.681, 6.832], [7.373, 4.471, 6.192], [2.384, 2.802, 9.048], [2.886, 2.813, 13.933], [9.278, 4.227, 10.358], [3.82, 3.97, 13.258], [10.433, 10.126, 8.723], [5.143, 10.437, 10.694], [8.68, 1.377, 9.821], [8.386, 8.581, 10.516], [3.121, 1.578, 9.832], [7.54, 7.66, 9.47], [9.747, 3.645, 5.544], [7.304, 3.575, 8.636], [9.928, 2.061, 5.924], [4.893, 4.596, 14.335], [10.036, 8.958, 12.505], [4.35, 5.27, 8.952], [6.373, 3.944, 7.343], [3.283, 8.798, 10.236], [0.784, 9.171, 7.711], [3.167, 4.187, 8.833], [1.637, 5.932, 12.215], [0.608, 4.702, 12.094], [6.188, 0.344, 5.814], [8.029, 0.079, 7.659], [1.421, 7.861, 8.397], [0.034, 3.584, 11.105], [2.064, 2.247, 7.585], [4.922, 0.519, 8.166], [5.762, 3.405, 10.955], [10.311, 8.581, 6.574], [8.949, 4.845, 6.325], [3.718, 6.763, 9.032], [1.204, 7.048, 13.289], [7.472, 8.507, 13.004], [8.42, 4.705, 9.132], [4.631, 1.038, 9.65], [1.906, 10.106, 7.028], [2.13, 1.106, 6.451], [8.428, 1.759, 11.368], [5.07, 1.144, 6.666], [5.334, 5.141, 7.684], [4.868, 8.844, 10.67], [5.002, 8.312, 12.192], [5.524, 2.336, 9.805], [7.693, 6.054, 9.673], [7.746, 10.481, 6.053], [3.649, 1.097, 5.868], [9.071, 6.394, 5.82], [5.276, 4.838, 10.288], [4.76, 3.194, 12.202], [9.815, 1.931, 7.553], [0.899, 1.515, 5.453], [7.942, 8.063, 16.304], [9.45, 4.824, 7.882], [9.256, 0.728, 8.491], [8.181, 7.773, 7.98], [7.981, 8.925, 5.613], [3.042, 5.217, 12.599], [7.224, 2.892, 11.578], [8.751, 1.072, 5.336], [0.396, 8.372, 13.754], [5.978, 8.113, 9.699], [1.1, 3.099, 9.994], [2.328, 8.642, 19.343], [7.248, 8.726, 23.094], [4.138, 4.879, 16.284], [8.998, 6.142, 21.995], [5.496, 0.89, 21.992], [3.666, 3.459, 19.639], [5.496, 6.14, 21.996], [8.823, 2.929, 15.567], [7.453, 4.469, 19.343], [6.899, 8.492, 18.56], [0.161, 1.971, 19.38], [3.621, 4.802, 18.256], [1.995, 10.021, 23.463], [4.464, 8.848, 18.289], [0.251, 4.734, 21.516], [2.077, 6.092, 19.88], [0.247, 8.729, 23.095], [1.996, 6.14, 21.999], [0.244, 9.983, 21.51], [5.397, -0.153, 16.236], [1.611, 3.433, 19.554], [3.745, 9.978, 21.508], [0.247, 3.477, 23.096], [7.248, 2.003, 21.704], [1.994, 2.327, 23.52], [5.348, 6.192, 19.907], [3.796, 6.906, 18.964], [3.817, 1.708, 18.542], [9.005, 6.075, 19.868], [8.998, 7.578, 23.522], [8.783, 10.044, 15.253], [5.496, 10.019, 23.465], [7.476, -0.241, 19.375], [0.248, 7.259, 21.704], [6.208, 1.711, 15.223], [9.245, 9.229, 18.852], [8.995, 10.02, 23.469], [5.787, 8.366, 16.749], [8.998, 0.891, 21.994], [3.747, 8.726, 23.093], [8.573, 7.344, 18.206], [1.997, 7.58, 23.523], [4.591, 6.73, 17.012], [5.73, 10.324, 13.816], [7.249, 9.976, 21.509], [3.746, 7.253, 21.707], [1.67, 9.55, 16.624], [10.632, 7.228, 18.092], [1.437, 9.51, 14.256], [5.506, 2.023, 17.352], [0.246, 2.011, 21.702], [3.656, -0.201, 19.401], [7.48, 5.696, 17.872], [7.248, 7.253, 21.705], [8.994, 4.769, 23.466], [0.731, 9.175, 18.333], [8.972, 1.012, 19.982], [10.567, 0.886, 17.741], [5.497, 2.327, 23.519], [3.743, 4.726, 21.513], [0.391, 5.217, 19.176], [5.776, 3.263, 19.226], [7.244, 4.727, 21.511], [3.746, 2.004, 21.705], [5.495, 4.768, 23.469], [3.745, 3.475, 23.096], [8.998, 2.328, 23.522], [1.994, 0.892, 21.991], [3.757, 2.684, 16.127], [5.497, 7.578, 23.519], [7.247, 3.475, 23.094], [1.997, 4.77, 23.475], [2.28, 5.112, 15.727], [5.562, 0.406, 19.895], [6.813, 3.665, 14.737], [1.808, 0.712, 19.868], [1.841, 10.149, 15.405], [5.789, 0.424, 15.024], [8.846, 8.708, 15.462], [7.301, 1.08, 17.797], [9.353, 4.045, 14.901], [0.564, 4.669, 17.307], [8.43, 4.714, 14.151], [9.86, 7.941, 14.938], [3.008, 2.112, 15.127], [0.993, 4.749, 16.016], [0.155, 4.442, 14.978], [8.96, 1.13, 16.471], [9.318, 3.588, 19.194], [2.424, 0.891, 15.292], [5.966, 3.842, 16.686], [5.587, 7.92, 14.793]]}, "run_times": ["melt and quench of 2 cells with the learned potential PET-MAD, 64 runs (164 atoms): 2,029 to 5,369 s each on 4 vCPUs (AMD EPYC, Intel Xeon).", "r²SCAN relaxation, 127 runs (164 atoms): 110 to 740 s each on 16 vCPUs (AMD EPYC, Intel Xeon).", "HSE06 single point, 4 runs (164 atoms): 589 to 679 s each on 16 vCPUs (AMD EPYC)."]}